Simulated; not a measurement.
{"formula": "C10H18N2O2", "space_group": "P-1", "property": "electric field gradients and quadrupole couplings", "method": {"name": "r²SCAN+rVV10", "program": "dft", "known_error": "In our tests on 74 crystals, 83 quadrupole couplings of various elements lay typically 10% from the measured ones, and within 25% four times in five, though small ones can be far off."}, "notes": ["The gradients are for atoms at rest. Vzz is the tensor's principal value of largest size. A coupling is the size of eQVzz/h, for the isotope's tabulated quadrupole moment Q (Stone, IAEA, INDC(NDS)-0833, 2021). A site's number counts its element's sites in the structure's order.", "Our tests had no ²H, and no ¹⁴N in a molecule. Where water or a CH₃, NH₃ or NH₄ group turns, a measured coupling is an average, and can be far smaller.", "The remaining notes are on the crystal's structure and ground state.", "In a crystal of molecules, the gap in r²SCAN+rVV10 was typically 35 to 45% narrower than by G₀W₀ in our tests."], "caution": "Some of these results are doubtful; see the notes after them.", "structure": {"cell": {"a": 7.019, "b": 7.182, "c": 11.379, "alpha": 88.26, "beta": 73.13, "gamma": 83.1}, "sites": [["C", "2i", 0.0608, 0.2704, 0.1873], ["C", "2i", 0.0575, 0.9405, 0.3387], ["C", "2i", 0.0651, 0.6163, 0.5977], ["C", "2i", 0.1147, 0.729, 0.6967], ["C", "2i", 0.1299, 0.9286, 0.648], ["C", "2i", 0.1328, 0.8674, 0.1144], ["C", "2i", 0.2122, 0.9452, 0.2123], ["C", "2i", 0.2513, 0.1505, 0.1843], ["C", "2i", 0.3098, 0.6345, 0.7163], ["C", "2i", 0.4053, 0.8274, 0.2174], ["H", "2i", 0.0095, 0.0551, 0.8889], ["H", "2i", 0.0189, 0.7986, 0.3604], ["H", "2i", 0.0464, 0.4732, 0.6299], ["H", "2i", 0.0703, 0.3216, 0.4238], ["H", "2i", 0.1087, 0.7206, 0.1327], ["H", "2i", 0.1271, 0.9802, 0.4077], ["H", "2i", 0.1495, 0.4672, 0.9442], ["H", "2i", 0.1898, 0.6111, 0.5136], ["H", "2i", 0.24, 0.8747, 0.0233], ["H", "2i", 0.2936, 0.4889, 0.7432], ["H", "2i", 0.3133, 0.1998, 0.2543], ["H", "2i", 0.3508, 0.7054, 0.7873], ["H", "2i", 0.3614, 0.1618, 0.0952], ["H", "2i", 0.3784, 0.6814, 0.2385], ["H", "2i", 0.4316, 0.6331, 0.6311], ["H", "2i", 0.4496, 0.138, 0.4825], ["H", "2i", 0.4633, 0.8796, 0.288], ["H", "2i", 0.4786, 0.1724, 0.8706], ["O", "2i", 0.2026, 0.3779, -0.0016], ["O", "2i", 0.307, 0.1451, 0.5324], ["N", "2i", 0.0345, 0.3758, 0.0996], ["N", "2i", 0.304, 0.9668, 0.5862]], "relaxed_in": "r²SCAN+rVV10", "starting_structure": "a measured one from the Crystallography Open Database"}, "values": {"sites": {"C1": {"Vzz_1e21_V_per_m2": 2.48, "asymmetry": 0.14}, "C2": {"Vzz_1e21_V_per_m2": 0.82, "asymmetry": 0.93}, "C3": {"Vzz_1e21_V_per_m2": 1.23, "asymmetry": 0.24}, "C4": {"Vzz_1e21_V_per_m2": -0.55, "asymmetry": 0.52}, "C5": {"Vzz_1e21_V_per_m2": 2.81, "asymmetry": 0.16}, "C6": {"Vzz_1e21_V_per_m2": 0.5, "asymmetry": 0.45}, "C7": {"Vzz_1e21_V_per_m2": -0.49, "asymmetry": 0.72}, "C8": {"Vzz_1e21_V_per_m2": -0.86, "asymmetry": 0.58}, "C9": {"Vzz_1e21_V_per_m2": 0.89, "asymmetry": 0.2}, "C10": {"Vzz_1e21_V_per_m2": 0.62, "asymmetry": 0.62}, "H1": {"Vzz_1e21_V_per_m2": 2.78, "asymmetry": 0.04, "isotope": "2H", "quadrupole_coupling_size_MHz": 0.192, "highest_NQR_line_MHz": 0.146}, "H2": {"Vzz_1e21_V_per_m2": 2.8, "asymmetry": 0.02, "isotope": "2H", "quadrupole_coupling_size_MHz": 0.194, "highest_NQR_line_MHz": 0.146}, "H3": {"Vzz_1e21_V_per_m2": 2.83, "asymmetry": 0.04, "isotope": "2H", "quadrupole_coupling_size_MHz": 0.195, "highest_NQR_line_MHz": 0.148}, "H4": {"Vzz_1e21_V_per_m2": 2.74, "asymmetry": 0.04, "isotope": "2H", "quadrupole_coupling_size_MHz": 0.189, "highest_NQR_line_MHz": 0.144}, "H5": {"Vzz_1e21_V_per_m2": 2.78, "asymmetry": 0.03, "isotope": "2H", "quadrupole_coupling_size_MHz": 0.192, "highest_NQR_line_MHz": 0.146}, "H6": {"Vzz_1e21_V_per_m2": 2.65, "asymmetry": 0.03, "isotope": "2H", "quadrupole_coupling_size_MHz": 0.183, "highest_NQR_line_MHz": 0.139}, "H7": {"Vzz_1e21_V_per_m2": 2.89, "asymmetry": 0.25, "isotope": "2H", "quadrupole_coupling_size_MHz": 0.2, "highest_NQR_line_MHz": 0.162}, "H8": {"Vzz_1e21_V_per_m2": 2.79, "asymmetry": 0.04, "isotope": "2H", "quadrupole_coupling_size_MHz": 0.193, "highest_NQR_line_MHz": 0.146}, "H9": {"Vzz_1e21_V_per_m2": 2.81, "asymmetry": 0.03, "isotope": "2H", "quadrupole_coupling_size_MHz": 0.194, "highest_NQR_line_MHz": 0.147}, "H10": {"Vzz_1e21_V_per_m2": 2.8, "asymmetry": 0.03, "isotope": "2H", "quadrupole_coupling_size_MHz": 0.193, "highest_NQR_line_MHz": 0.146}, "H11": {"Vzz_1e21_V_per_m2": 2.7, "asymmetry": 0.01, "isotope": "2H", "quadrupole_coupling_size_MHz": 0.187, "highest_NQR_line_MHz": 0.141}, "H12": {"Vzz_1e21_V_per_m2": 2.81, "asymmetry": 0.03, "isotope": "2H", "quadrupole_coupling_size_MHz": 0.194, "highest_NQR_line_MHz": 0.147}, "H13": {"Vzz_1e21_V_per_m2": 2.77, "asymmetry": 0.01, "isotope": "2H", "quadrupole_coupling_size_MHz": 0.191, "highest_NQR_line_MHz": 0.144}, "H14": {"Vzz_1e21_V_per_m2": 2.79, "asymmetry": 0.04, "isotope": "2H", "quadrupole_coupling_size_MHz": 0.193, "highest_NQR_line_MHz": 0.146}, "H15": {"Vzz_1e21_V_per_m2": 2.85, "asymmetry": 0.03, "isotope": "2H", "quadrupole_coupling_size_MHz": 0.197, "highest_NQR_line_MHz": 0.149}, "H16": {"Vzz_1e21_V_per_m2": 2.82, "asymmetry": 0.26, "isotope": "2H", "quadrupole_coupling_size_MHz": 0.195, "highest_NQR_line_MHz": 0.159}, "H17": {"Vzz_1e21_V_per_m2": 2.76, "asymmetry": 0.03, "isotope": "2H", "quadrupole_coupling_size_MHz": 0.191, "highest_NQR_line_MHz": 0.144}, "H18": {"Vzz_1e21_V_per_m2": 2.76, "asymmetry": 0.03, "isotope": "2H", "quadrupole_coupling_size_MHz": 0.191, "highest_NQR_line_MHz": 0.144}, "O1": {"Vzz_1e21_V_per_m2": 20.6, "asymmetry": 0.66, "isotope": "17O", "quadrupole_coupling_size_MHz": 12.8, "highest_NQR_line_MHz": 3.57}, "O2": {"Vzz_1e21_V_per_m2": 20.5, "asymmetry": 0.67, "isotope": "17O", "quadrupole_coupling_size_MHz": 12.7, "highest_NQR_line_MHz": 3.54}, "N1": {"Vzz_1e21_V_per_m2": -10.3, "asymmetry": 0.76, "Vzz_axis": "at 35° to its shortest bond (to C)", "isotope": "14N", "quadrupole_coupling_size_MHz": 5.08, "highest_NQR_line_MHz": 4.77}, "N2": {"Vzz_1e21_V_per_m2": -10.0, "asymmetry": 0.9, "Vzz_axis": "at 34° to its shortest bond (to C)", "isotope": "14N", "quadrupole_coupling_size_MHz": 4.96, "highest_NQR_line_MHz": 4.83}}}, "ground_state": {"method": "r²SCAN+rVV10", "program": "dft", "energy_above_hull_meV_per_atom": 214, "magnetic_order": "none"}, "notes_on_the_results": {"notes": ["By Löwdin's projections, N1's p orbital along the axis of Vzz holds 1.51 electrons, and the two across it 1.07 each on average; N2's p orbital along the axis of Vzz holds 1.50 electrons, and the two across it 1.08 each on average. These counts move charge from anions to cations, so they compare only between sites with like neighbours, and to about 0.03 electron. In our tests such counts followed large changes of a gradient, but not always those of about 10%.", "Where the asymmetry is near 1, Vzz's sign and axis say little."]}, "run_times": {"this_property": ["r²SCAN+rVV10 single point with electric field gradients (64 atoms, 90 k-points): 25 s on 16 vCPUs (AMD EPYC).", "r²SCAN+rVV10 single point (64 atoms, 90 k-points): 42 s on 16 vCPUs (AMD EPYC).", "Together these used 18 vCPU-minutes."]}}